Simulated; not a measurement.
{"formula": "CaRhPd2In4", "space_group": "R-3m", "property": "relaxed structure and formation energy", "method": {"name": "r²SCAN", "program": "dft", "known_error": "On alloys and other crystals with few anions or none in our tests, it missed measured formation enthalpies by 0.05 eV per atom and volumes by 1.5% on average. Its competing phases and elements may have used any of our builds. Put on one zero, their energies agreed within 0.13 meV per atom in nine of ten, but about one magnetic run in fifty ended in another state."}, "notes": ["A learned potential took the relaxation's first steps, and DFT finished it. No distortion of lower symmetry was looked for, except any that an order of spins or orbitals brings, so the crystal may be unstable against one.", "The hull is built from a list of measured and predicted phases of these elements, in the same method. Most of those were relaxed by a learned potential and then loosely by DFT, which in a few left the potential's cell as it was.", "In our tests the cohesive energies of 22 transition metals missed by 0.4 eV per atom on average, and a compound carries its elements' errors in proportion.", "The states at the Fermi level are averaged over about 0.1 eV.", "A label such as In1 counts that element's sites, in the structure's order.", "Our list of phases has no other structure of this formula, so none was compared."], "values": {"formation_energy_eV_per_atom": -0.535, "energy_above_hull_meV_per_atom": 97, "cohesive_energy_eV_per_atom": 3.7, "band_gap_eV": 0.0, "states_at_fermi_level_per_eV_per_atom": 0.42, "unenhanced_sommerfeld_coefficient_mJ_per_K2_per_mol_of_atoms": 0.98, "density_g_per_cm3": 7.98, "volume_Å3_per_atom": 21.19, "magnetic_order": "none", "dimensions_of_bonding": 3, "is_polar": false, "nearest_neighbours_Å": {"Pd–In": 2.76, "Rh–In": 2.77, "Ca–In": 3.27}, "neighbours": {"Ca": "6 In at 3.27 Å [octahedron, angles 87 to 93°]", "Rh": "8 In (6 at 2.77 and 2 at 2.84 Å) and 6 Pd at 3.22 Å", "Pd": "7 In (3 at 2.76, 3 at 2.77 and 1 at 2.85 Å) and 3 Rh at 3.22 Å", "In1": "4 Pd (3 at 2.77 and 1 at 2.85 Å), 3 Rh at 2.77 Å and 6 In (3 at 3.21 and 3 at 3.22 Å)", "In2": "3 Pd at 2.76 Å, 1 Rh at 2.84 Å, 3 In at 3.21 Å and 3 Ca at 3.27 Å"}, "shortest_distances_of_other_pairs_Å": {"Ca–Pd": 3.92}, "lowest_mixture_of_other_formulas": [{"formula": "CaPdIn2", "space_group": "Cmcm", "share_of_atoms": 0.383, "formation_energy_eV_per_atom": -0.715, "structure_is_from": "the Materials Project"}, {"formula": "Rh5In6", "space_group": "P-3m1", "share_of_atoms": 0.275, "formation_energy_eV_per_atom": -0.512, "structure_is_from": "our own calculations"}, {"formula": "CaPd3In2", "space_group": "P6mm", "share_of_atoms": 0.175, "formation_energy_eV_per_atom": -0.715, "structure_is_from": "our own calculations"}, {"formula": "Pd2In3", "space_group": "P-3m1", "share_of_atoms": 0.167, "formation_energy_eV_per_atom": -0.556, "structure_is_from": "the Materials Project"}], "energy_above_that_mixture_meV_per_atom": 97}, "structure": {"cell": {"a": 4.501, "c": 28.987}, "sites": [["Ca", "3a", 0, 0, 0], ["Rh", "3b", 0, 0, 0.5], ["Pd", "6c", 0, 0, 0.2322], ["In", "6c", 0, 0, 0.1338], ["In", "6c", 0, 0, 0.4021]], "relaxed_in": "r²SCAN", "before_relaxation": {"source": "a calculated one from the Alexandria database", "space_group": "R-3m", "cell": {"a": 4.552, "c": 28.684}, "sites": [["Ca", "3a", 0, 0, 0], ["Rh", "3b", 0, 0, 0.5], ["Pd", "6c", 0, 0, 0.2343], ["In", "6c", 0, 0, 0.1331], ["In", "6c", 0, 0, 0.3998]]}}, "notes_on_the_results": {"notes": ["The formation energy is relative to fcc Ca, fcc Rh, fcc Pd (ferromagnetic in r²SCAN, unlike the real metal; the moments lower that metal by about 10 meV per Pd atom) and tetragonal In.", "No lower state came from starting with parallel or opposed spins."]}, "run_times": {"relaxation_and_ground_state": ["The learned potential PET-MAD, first guess at the structure, which DFT may not use (8 atoms): 20 s on 4 vCPUs (AMD EPYC).", "r²SCAN single point, 7 runs (8 atoms): from 10 s (242 k-points, light settings) to 19 s (578 k-points) on 4 vCPUs (Intel Xeon), summing to 93 s.", "r²SCAN single point, 3 runs (16 atoms, spin-polarised, light settings): from 11 s to 35 s (both of those: 128 k-points) on 16 vCPUs, summing to 59 s.", "r²SCAN relaxation (8 atoms, 256 k-points, 5 steps): 6 s on 16 vCPUs (AMD EPYC).", "r²SCAN single point with band energies (8 atoms, 338 k-points, bands at 156 k-points): 18 s on 16 vCPUs (Intel Xeon).", "Together these used 30 vCPU-minutes."]}}